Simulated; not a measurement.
{"formula": "Cd2ZnTe2Se", "space_group": "Cmc2_1", "property": "Raman spectrum", "method": {"name": "harmonic modes at Γ, from force constants by displacements in r²SCAN+rVV10, and Born charges and Raman tensors by perturbation theory in r²SCAN, with Placzek's formula for a powder's areas at 532 nm and 300 K, off resonance", "program": "The DFT code, with our own scripts for the modes, their symmetries and their areas", "known_error": "In our tests on 40 insulators, half of 110 measured Raman lines were met within 1.4%, and nine in ten within 7%; the line of largest area was the one that is measured strongest in 8 of 10 crystals (whose spectra we took from memory), and no efficiency was set against a measured one."}, "notes": ["Strongest means of largest area. Widths aren't calculated, and a narrow line may stand taller.", "Only a few kinds of bond are examined in naming a mode's motion, so it may also stretch others.", "Stability away from Γ wasn't calculated.", "The values leave out spin–orbit coupling.", "The remaining notes are on the crystal's structure and ground state.", "The gap in r²SCAN+rVV10 is typically 20 to 30% too narrow, by our tests.", "With spin–orbit coupling a gap in r²SCAN+rVV10 is usually too narrow, so it needn't be nearer the real one than the gap without."], "caution": "Some of these results are doubtful; see the notes after them.", "structure": {"cell": {"a": 13.283, "b": 7.594, "c": 7.158}, "sites": [["Cd", "8b", 0.1564, 0.1779, 0], ["Zn", "4a", 0, 0.3558, 0.4768], ["Te", "8b", 0.1562, 0.1794, 0.6063], ["Se", "4a", 0, 0.3562, 0.1321]], "relaxed_in": "r²SCAN+rVV10", "starting_structure": "a calculated one from the Alexandria database"}, "values": {"lines_allowed_by_symmetry": 33, "strongest_line_cm-1": 123, "strongest_line_percent_of_area": 42, "strongest_line_efficiency_1e-9_per_cm_per_sr": 450, "total_efficiency_1e-9_per_cm_per_sr": 1100, "lines": [{"frequency_cm-1": 32, "symmetry": "A1", "area_percent_of_strongest": null, "kinetic_energy_and_motion": "Cd 46%, Te 40%"}, {"frequency_cm-1": 32, "symmetry": "A2", "area_percent_of_strongest": null, "kinetic_energy_and_motion": "Cd 48%, Te 36%"}, {"frequency_cm-1": 47, "symmetry": "B1", "area_percent_of_strongest": null, "kinetic_energy_and_motion": "Cd 63%, Te 37%"}, {"frequency_cm-1": 49, "symmetry": "A2", "area_percent_of_strongest": null, "kinetic_energy_and_motion": "Cd 63%, Te 29%"}, {"frequency_cm-1": 56, "symmetry": "A1", "area_percent_of_strongest": 28, "kinetic_energy_and_motion": "Cd 53%, Te 23%"}, {"frequency_cm-1": 56, "symmetry": "B2", "area_percent_of_strongest": 16, "kinetic_energy_and_motion": "Cd 54%, Te 23%"}, {"frequency_cm-1": 58, "symmetry": "A2", "area_percent_of_strongest": 1, "kinetic_energy_and_motion": "Cd 42%, Te 39%, Zn 16%"}, {"frequency_cm-1": 60, "symmetry": "B1", "area_percent_of_strongest": "<1", "kinetic_energy_and_motion": "Cd 53%, Te 24%, Zn 15%"}, {"frequency_cm-1": 60, "symmetry": "B2", "area_percent_of_strongest": "<1", "kinetic_energy_and_motion": "Cd 39%, Te 32%, Zn 22%"}, {"frequency_cm-1": 69, "symmetry": "A1", "area_percent_of_strongest": 28, "kinetic_energy_and_motion": "Zn 47%, Se 32%, Cd 17%"}, {"frequency_cm-1": 113, "symmetry": "B1", "area_percent_of_strongest": "<1", "kinetic_energy_and_motion": "Cd 40%, Te 37%"}, {"frequency_cm-1": 113, "symmetry": "A2", "area_percent_of_strongest": 6, "kinetic_energy_and_motion": "Te 40%, Cd 38%"}, {"frequency_cm-1": 121, "symmetry": "B2", "area_percent_of_strongest": 2, "kinetic_energy_and_motion": "Cd 65%, Zn 20%"}, {"frequency_cm-1": 123, "symmetry": "A1", "area_percent_of_strongest": 100, "kinetic_energy_and_motion": "Te 42%, Cd 41%"}, {"frequency_cm-1": 129, "symmetry": "B2", "area_percent_of_strongest": "<1", "kinetic_energy_and_motion": "Te 62%, Zn 20%, Se 18%"}, {"frequency_cm-1": 134, "symmetry": "B1", "area_percent_of_strongest": 3, "kinetic_energy_and_motion": "Te 52%, Cd 42%"}, {"frequency_cm-1": 136, "symmetry": "A2", "area_percent_of_strongest": "<1", "kinetic_energy_and_motion": "Te 50%, Cd 38%"}, {"frequency_cm-1": 143, "symmetry": "A1", "area_percent_of_strongest": 3, "kinetic_energy_and_motion": "Te 53%, Cd 44%"}, {"frequency_cm-1": 147, "symmetry": "B2", "area_percent_of_strongest": 4, "kinetic_energy_and_motion": "Te 51%, Cd 44%"}, {"frequency_cm-1": 147, "symmetry": "A2", "area_percent_of_strongest": 3, "kinetic_energy_and_motion": "Te 59%, Cd 39%"}, {"frequency_cm-1": 150, "symmetry": "B1", "area_percent_of_strongest": 2, "kinetic_energy_and_motion": "Te 63%, Cd 36%"}, {"frequency_cm-1": 150, "symmetry": "A1", "area_percent_of_strongest": 4, "kinetic_energy_and_motion": "Te 58%, Cd 36%"}, {"frequency_cm-1": 157, "symmetry": "B2", "area_percent_of_strongest": "<1", "kinetic_energy_and_motion": "Te 45%, Cd 38%"}, {"frequency_cm-1": 161, "symmetry": "B2", "area_percent_of_strongest": "<1", "kinetic_energy_and_motion": "Te 41%, Cd 22%, Zn 21%"}, {"frequency_cm-1": 164, "symmetry": "A1", "area_percent_of_strongest": 4, "kinetic_energy_and_motion": "Zn 35%, Te 25%, Se 23%"}, {"frequency_cm-1": 167, "symmetry": "A2", "area_percent_of_strongest": "<1", "kinetic_energy_and_motion": "Zn 43%, Te 33%"}, {"frequency_cm-1": 168, "symmetry": "B1", "area_percent_of_strongest": 2, "kinetic_energy_and_motion": "Zn 53%, Te 29%"}, {"frequency_cm-1": 179, "symmetry": "A2", "area_percent_of_strongest": "<1", "kinetic_energy_and_motion": "Se 51%, Cd 22%"}, {"frequency_cm-1": 181, "symmetry": "B1", "area_percent_of_strongest": 3, "kinetic_energy_and_motion": "Se 56%, Cd 23%, Te 18%"}, {"frequency_cm-1": 185, "symmetry": "A1", "area_percent_of_strongest": 14, "kinetic_energy_and_motion": "Se 48%, Zn 30%"}, {"frequency_cm-1": 196, "symmetry": "B2", "area_percent_of_strongest": 1, "kinetic_energy_and_motion": "Se 62%, Zn 34%; stretches Zn–Se"}, {"frequency_cm-1": 205, "symmetry": "B2", "area_percent_of_strongest": 3, "kinetic_energy_and_motion": "Se 49%, Zn 49%; stretches Zn–Se"}, {"frequency_cm-1": 211, "symmetry": "A1", "area_percent_of_strongest": 10, "kinetic_energy_and_motion": "Se 58%, Zn 41%; stretches Zn–Se"}], "optical_modes_by_where_symmetry_allows_them": {"Raman": "8A2", "Raman and infrared": "9A1 + 7B1 + 9B2"}, "mean_electronic_permittivity": 7.15}, "ground_state": {"method": "r²SCAN+rVV10", "program": "dft", "energy_above_hull_meV_per_atom": 30, "magnetic_order": "none"}, "notes_on_the_results": {"notes": ["Its lines under 50 cm⁻¹ aren't counted among the strongest, in the shares or in the efficiencies. They lie close to the laser's own line, and their areas go nearly as the inverse square of an unsure frequency. As calculated, and in percent of the strongest line above 50 cm⁻¹, those areas are 5 at 32, under 1 at 32, 1 at 47 and under 1 at 49 cm⁻¹.", "In the vibration at 123 cm⁻¹, with the largest move of an atom taken as 0.1 Å, the first-order changes of length include +0.08 Å for Zn–Se (2.45 to 2.47 Å long), +0.04 Å for Zn–Te (2.64 Å long), +0.06 Å for Cd–Se (2.65 Å long) and −0.09 to −0.05 Å for Cd–Te (2.82 Å long).", "With a least direct gap of only 1.32 eV in r²SCAN+rVV10, the Raman strengths are rough, and in our test a gap of 1.2 eV gave ZnO the wrong strongest line. They grow fast as a gap narrows, so any error in the gap shows in them, and a laser of 2.33 eV that is near the real gap, or above it, gives other strengths, by resonance.", "Polar modes are given at their transverse frequencies, with only the Raman area that is scattered within about 15 cm⁻¹ of those. Their longitudinal and oblique waves scatter at other frequencies, up to 223 cm⁻¹, and are left out of the lines, the total and the shares."]}, "run_times": {"this_property": ["r²SCAN+rVV10 finite-difference Γ-point phonons with their ground state (12 atoms, 72 k-points): 3.7 min on 16 vCPUs (AMD EPYC).", "r²SCAN DFPT permittivity and Born charges with their ground state (12 atoms, 72 k-points, 6×6×6 k-mesh for the density and further k-points of its own for the field's response): 8.9 min on 4 vCPUs (Intel Xeon 6975P-C).", "r²SCAN DFPT Raman tensors and χ⁽²⁾ with their ground state (12 atoms, 36 k-points, 392-point k-mesh for the density and further k-points of its own for the field's response): 16 min on 16 vCPUs (AMD EPYC).", "Together these used 5.7 vCPU-hours."]}}